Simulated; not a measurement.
{"formula": "V3(PO4)2", "space_group": "P2_1/c", "property": "electric field gradients and quadrupole couplings", "method": {"name": "r²SCAN+U (U = 1 eV on V)", "program": "dft", "known_error": "In our tests on 74 crystals, none a known magnet or with a U, 83 quadrupole couplings lay typically 10% from the measured ones, but small ones can be far off, and in four salts with nearly degenerate d orbitals Fe's Mössbauer splittings were mostly 1.6 to 3 times too large."}, "notes": ["The gradients are for atoms at rest. Vzz is the tensor's principal value of largest size. A coupling is the size of eQVzz/h, for the isotope's tabulated quadrupole moment Q (Stone, IAEA, INDC(NDS)-0833, 2021). A site's number counts its element's sites in the structure's order.", "The gradients are those of the magnetic state, whose order, uneven filling of the orbitals or slight distortion can give a site a gradient or an asymmetry that the structure's symmetry forbids. Where it makes a site's atoms differ, the largest is given. An NQR line leaves out the hyperfine field of that order, which would split it.", "The remaining notes are on the crystal's structure and ground state.", "In our tests on oxides, the gap in r²SCAN with a U missed measured ones by 0.5 eV on average, and was about as often too wide as too narrow.", "r²SCAN+U can choose the wrong magnetic order, or give one to a crystal that really has none."], "caution": "Some of these results are doubtful; see the notes after them.", "values": {"sites": {"V1": {"Vzz_1e21_V_per_m2": 1.81, "asymmetry": 0.62, "Vzz_axis": "at 67° to its shortest bond (to O)", "isotope": "51V", "quadrupole_coupling_size_MHz": 2.28, "highest_NQR_line_MHz": 0.468}, "V2": {"Vzz_1e21_V_per_m2": 0.91, "asymmetry": 0.9, "Vzz_axis": "at 58° to its shortest bond (to O)", "isotope": "51V", "quadrupole_coupling_size_MHz": 1.14, "highest_NQR_line_MHz": 0.224}, "P": {"Vzz_1e21_V_per_m2": 2.86, "asymmetry": 0.16}, "O1": {"Vzz_1e21_V_per_m2": 7.7, "asymmetry": 0.17, "isotope": "17O", "quadrupole_coupling_size_MHz": 4.77, "highest_NQR_line_MHz": 1.42}, "O2": {"Vzz_1e21_V_per_m2": 8.91, "asymmetry": 0.36, "isotope": "17O", "quadrupole_coupling_size_MHz": 5.51, "highest_NQR_line_MHz": 1.61}, "O3": {"Vzz_1e21_V_per_m2": 8.67, "asymmetry": 0.55, "isotope": "17O", "quadrupole_coupling_size_MHz": 5.37, "highest_NQR_line_MHz": 1.53}, "O4": {"Vzz_1e21_V_per_m2": 8.65, "asymmetry": 0.54, "isotope": "17O", "quadrupole_coupling_size_MHz": 5.36, "highest_NQR_line_MHz": 1.53}}}, "structure": {"cell": {"a": 6.031, "b": 4.823, "c": 10.402, "beta": 91.38}, "sites": [["V", "2a", 0, 0, 0], ["V", "4e", 0.2549, 0.0111, 0.7265], ["P", "4e", 0.2501, 0.5762, 0.9049], ["O", "4e", 0.0425, 0.7278, 0.8381], ["O", "4e", 0.2304, 0.2389, 0.3986], ["O", "4e", 0.2439, 0.6867, 0.0434], ["O", "4e", 0.4449, 0.692, 0.8297]], "relaxed_in": "r²SCAN+U (U = 1 eV on V)", "starting_structure": "a calculated one from the Alexandria database"}, "ground_state": {"method": "r²SCAN+U", "program": "dft", "energy_above_hull_meV_per_atom": 23, "magnetic_order": "antiferromagnetic"}, "notes_on_the_results": {"notes": ["By Löwdin's projections, V1's d orbitals hold 3.56 electrons, and dxy + dx²−y² − (dxz + dyz)/2 − dz² is −0.12, with z along the axis of Vzz; V2's d orbitals hold 3.52 electrons, and dxy + dx²−y² − (dxz + dyz)/2 − dz² is −0.09, with z along the axis of Vzz. These counts move charge from anions to cations, so they compare only between sites with like neighbours, and to about 0.03 electron. A positive imbalance makes Vzz more positive, but uneven p orbitals, which aren't counted, often outweigh it.", "Where the asymmetry is near 1, Vzz's sign and axis say little."]}, "run_times": {"this_property": ["r²SCAN+U single point with electric field gradients (52 atoms, 72 k-points, spin-polarised): 78 s on 16 vCPUs (Intel Xeon).", "r²SCAN+U single point (52 atoms, 72 k-points, spin-polarised): 2.2 min on 16 vCPUs (Intel Xeon).", "Together these used 56 vCPU-minutes."]}}